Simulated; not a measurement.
{"formula": "K2Hg2Te2S", "space_group": "C2/m", "property": "refractive index and optical absorption", "method": {"name": "r²SCAN+rVV10 by independent particles, moved to HSE06's gap, without excitons, local fields, phonons or spin–orbit coupling", "program": "dft", "known_error": "In our tests on 54 crystals with direct gaps over 1.2 eV, it missed the refractive index measured below the gap by 3% on average, while Abbe numbers were about a quarter too high, and absorption near the edge was often only half the measured."}, "notes": ["If p, d or f levels of Hg and Te form a band edge, spin–orbit coupling mixes them, which can brighten a weak or forbidden transition, though not one that parity forbids, and can shrink the spread between polarisations.", "The onsets share the error of HSE06's gap. In our tests on 150 semiconductors to which it gave 1 to 4 eV, HSE06 missed the measured gap by 0.3 eV on average, and was up to about 1 eV too narrow in ionic ones.", "Coordinates of k are in the reciprocal axes of the conventional cell.", "The remaining notes are on the crystal's structure and ground state.", "Without spin–orbit coupling, a narrow gap in r²SCAN+rVV10 of a compound of Sb, Te, Hg or Tl can be too wide as well as too narrow.", "With spin–orbit coupling a gap in r²SCAN+rVV10 is usually too narrow, so it needn't be nearer the real one than the gap without."], "caution": "Some of these results are doubtful; see the notes after them.", "structure": {"cell": {"a": 14.999, "b": 4.546, "c": 8.216, "beta": 124.96}, "sites": [["K", "4i", 0.4492, 0, 0.1933], ["Hg", "4i", 0.1967, 0, 0.2885], ["Te", "4i", 0.1753, 0, 0.6423], ["S", "2a", 0, 0, 0]], "relaxed_in": "r²SCAN+rVV10", "starting_structure": "a calculated one from the Alexandria database"}, "values": {"refractive_index_at_long_wavelengths": 2.75, "electronic_permittivity": 7.58, "refractive_index_at_589_nm": 3.09, "refractive_index_at_589_nm_by_polarisation": {"along b": 2.84, "at 21° from a": 2.97, "at 56° from c": 3.44}, "birefringence_at_long_wavelengths": 0.422, "birefringence_at_589_nm": 0.597, "abbe_number": null, "onset_of_direct_absorption_at_1_per_μm_eV": 1.53, "onset_above_band_gap_eV": 0.24, "onset_of_direct_absorption_at_10_per_μm_eV": 1.79, "direct_absorption_at_589_nm_per_μm": 17, "efficiency_of_an_ideal_solar_cell_0.5_μm_thick_by_direct_absorption_percent": 25.3}, "ground_state": {"method": "r²SCAN+rVV10", "program": "dft", "energy_above_hull_meV_per_atom": 31, "magnetic_order": "none"}, "notes_on_the_results": {"notes": ["Every transition is moved up by 0.43 eV, which makes the least direct gap 1.50 eV, as in HSE06. The band gap in HSE06 is 1.29 eV, and without phonons nothing is absorbed between the two.", "The transition across r²SCAN+rVV10's least direct gap, at a point near k = (1.2, 0, −0.23), is weak: its Kane energy 2|p|²/m is 0.73 eV, as a mean over polarisations. The first transition at that point whose mean Kane energy is 1 eV or more lies 0.27 eV higher.", "Some polarisation reaches 1 per μm at 1.50 eV, and at 1.76 eV all of them do, a spread of 0.25 eV. The first polarisation lies along b and the last along c, 90° apart.", "Up to 9 eV, the mean ε₂, smoothed by 0.1 eV, has peaks of 9.0 at 2.7 eV, 6.4 at 3.4 eV and 6.9 at 5.0 eV.", "Light of 589 nm lies above the direct gap, so the index there is the real part of a complex one, which we haven't tested and which can change fast with the wavelength. The mean index doesn't rise from 656 nm to 486, where it is 3.37 and 3.21, so it has no Abbe number.", "Sunlight (AM1.5G) offers 36.1 mA/cm² above the band gap of 1.29 eV, of which a film 500 nm thick on a mirror, with no reflection at its front, absorbs 27.9 by direct transitions. With only the radiative loss of a perfect absorber with that gap, a film's efficiency would be 25.3%.", "Spin–orbit coupling, which is left out, narrows the least direct gap by 0.14 eV, and may move the onsets by as much."]}, "run_times": {"this_property": ["HSE06 single point with band energies (7 atoms, 72 k-points, bands at 7 k-points): 24 s on 16 vCPUs (AMD EPYC).", "r²SCAN+rVV10 single point with independent-particle optics (7 atoms, 135 k-points, 89 bands, k·p interpolation between the k-points): 33 s on 4 vCPUs (AMD EPYC).", "r²SCAN+rVV10 single point with independent-particle optics (7 atoms, 135 k-points, 1 k-point for the optics, 13 empty bands): 19 s on 4 vCPUs (AMD EPYC).", "Together these used 9.9 vCPU-minutes."]}}